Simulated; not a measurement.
{"material": "amorphous SiO₂/largely crystalline HfO₂ with an oxide layer of 75% Cs and 25% Ga", "family": "dipole layers between amorphous silica and largely crystalline hafnia", "design": {"dopant": "Ga", "codopant": "Cs", "share": 75}, "added_cations_1e14_per_cm2": {"Cs": 5.44, "Ga": 1.81}, "method": "Learned potentials made this structure. NEP89 quenched the two films, and PET-MAD relaxed them, and then, with every mass set to 25 u, melted the middle of the stack at 5000 K, held it at 3200 K for 4.5 ps, cooled it to 1400 K in 9 ps and then to 100 K, and relaxed it. r²SCAN at 500 eV (PAW, Γ point, dipole correction) then relaxed it for up to 12 steps, towards 0.12 eV/Å. Atoms tagged 0 stayed where the potentials put them, and those tagged 2 moved as one body. The undoped stacks' and crystalline oxides' values were calculated beforehand in the DFT code, with the same PAW files. A threshold shift is the vacuum step of a blank, which is the same stack with a layer of HfO₂, less this stack's.", "check_against_measurements": "This method missed its check: for six elements, differences between mean shifts were 0.32 V off, where 0.25 was allowed and predicting no change gives 0.44. That supports a large change's direction, and not its size. The other quantities are unchecked. No measured shift was compared for Cs. No measured shift was compared for Ga.", "limits": "There is no silicon channel, gate metal or fixed charge, and the layer was put at the interface by hand. The potentials have no explicit long-range electrostatics. PET-MAD's energies favour large dipoles more than r²SCAN's do, so it probably exaggerates differences between layers. The slab's free faces can set its gap. The melt's height is fixed by an assumed volume for each oxide, which the added thickness mostly repeats.", "note": "This is one small glass. Its step scatters from glass to glass by 0.6 to 1.2 V, depending on the layer, so only the mean of many is a prediction. A state's shares are as the DFT code divides it among the atoms, and another division would give other shares.", "zero_of_the_shifts": "The blank only adds HfO₂ to HfO₂, which should shift nothing, yet its vacuum step lies 0.26 ± 0.05 V from that of the stack with no layer, for an unknown cause. So the zero of these shifts is unsure by about that much, and those from the blank were mostly more negative than the measured ones.", "threshold_shift_of_all_cells_V": {"mean": -1.679, "standard_error": 0.126, "cells": 123, "mean_from_the_stack_with_no_layer": -1.419}, "r2SCAN": {"vacuum_step_hafnia_less_silica_eV": 2.489, "slab_gap_eV": 1.795, "highest_filled_state_shares": {"Si": 0.0, "O": 0.95, "Hf": 0.04, "Cs": 0.01, "Ga": 0.01}, "lowest_empty_state_shares": {"Si": 0.3, "O": 0.67, "Hf": 0.0, "Cs": 0.04, "Ga": 0.0}, "threshold_shift_V": -4.406, "largest_force_left_eV_per_angstrom": 0.085, "dopants": {"Cs": {"effective_coordination_number": 5.98, "oxygen_bond_angstrom": 3.115, "share_of_its_oxygens_on_Si": 0.64, "share_of_its_oxygens_on_Hf": 0.42}, "Ga": {"effective_coordination_number": 3.9, "oxygen_bond_angstrom": 1.863, "share_of_its_oxygens_on_Si": 0.0, "share_of_its_oxygens_on_Hf": 1.0}}, "Si_O_Si_bridges": 44, "oxygens_on_one_Si": 8, "O_O_bonds": 0}, "structure_from_the_learned_potentials": {"cell_angstrom": [10.5, 10.5, 30.0], "elements": "Si Si O O Si O Si O O O O O Si O O O Si O O O O Si O O Si O O O O O Si O O O O O O Si O O Si O O O Si O O O O O O Si O Si O O O Si O Si Si O Si Si Si Si Si O Si O Si O O O O Hf O Hf O O Hf O O Hf Hf Hf O Hf Hf O Hf O O O O O O O O Hf Hf O O O Hf Hf O Hf O O O O O Hf O O Hf Hf O O O Hf O O O O O Hf O O O Hf Hf O O O O Hf Hf Hf O O O O Cs Cs O O Ga O Cs Ga O Cs Cs O O Cs", "tags": "11101100101010010100111100111001100011101110011100100000011110100000011022212222111112112111122221212221221222112112221111211121112221221121212111111111111111", "positions_angstrom": [[0.32, 7.342, 19.953], [2.791, 4.255, 10.543], [1.59, 9.193, 10.238], [8.092, 8.083, 7.779], [0.337, 3.101, 9.15], [9.81, 7.93, 9.685], [3.524, 4.917, 7.805], [3.116, 3.634, 6.86], [3.232, 0.698, 10.655], [4.098, 6.416, 5.313], [5.467, 1.362, 12.066], [0.769, 2.7, 5.884], [5.24, 8.718, 11.943], [2.774, 8.664, 6.283], [2.64, 6.227, 7.446], [7.812, 1.519, 9.557], [5.498, 5.743, 5.945], [1.233, 4.276, 9.984], [1.29, 6.825, 5.357], [4.812, 10.078, 5.877], [5.656, 6.73, 9.814], [4.926, 6.049, 11.174], [3.356, 5.591, 11.304], [4.314, 8.877, 10.568], [6.309, 0.128, 6.071], [5.06, 5.32, 7.452], [8.958, 9.565, 18.851], [5.021, 7.14, 12.368], [3.696, 4.334, 9.237], [6.863, 2.955, 7.514], [2.055, 2.389, 6.84], [5.252, 1.967, 9.473], [6.867, 8.907, 11.828], [10.346, 6.828, 7.698], [1.585, 2.335, 8.398], [8.13, 5.674, 8.792], [3.685, 10.222, 16.012], [5.311, 0.621, 13.567], [4.604, 1.74, 14.471], [6.619, 6.899, 5.889], [8.951, 1.312, 10.726], [10.038, 2.535, 10.387], [9.715, 8.735, 12.01], [3.594, 10.123, 8.312], [2.75, 7.057, 6.052], [8.078, 6.729, 11.125], [6.192, 4.896, 11.138], [9.844, 0.033, 10.115], [6.418, 1.572, 5.312], [9.166, 7.465, 5.457], [8.61, 1.386, 12.23], [3.431, 10.082, 6.706], [10.021, 4.987, 5.947], [7.791, 7.989, 6.172], [2.642, 0.963, 6.342], [6.151, 4.342, 5.338], [6.517, 0.387, 7.656], [8.197, 7.969, 12.3], [8.195, 7.341, 13.721], [3.136, 9.781, 9.91], [4.434, 1.776, 10.889], [9.66, 3.036, 7.867], [7.074, 5.944, 10.134], [9.029, 7.041, 8.618], [10.364, 6.546, 6.087], [6.956, 3.012, 5.881], [6.589, 1.735, 8.542], [8.534, 3.008, 5.485], [9.867, 3.431, 6.292], [3.446, 3.021, 11.343], [10.429, 9.107, 10.585], [7.341, 9.453, 5.619], [5.93, 7.433, 24.682], [8.322, 9.182, 22.675], [3.122, 0.432, 24.63], [4.169, 1.879, 16.497], [5.601, 2.183, 22.871], [9.739, 0.429, 23.16], [5.929, 0.433, 24.682], [3.073, 9.183, 22.673], [0.032, 3.91, 19.155], [1.211, 2.188, 18.984], [1.853, 4.255, 20.035], [2.784, 2.152, 20.378], [10.466, 0.348, 19.204], [7.074, 9.182, 24.259], [4.535, 9.714, 13.027], [7.876, 2.405, 20.63], [4.488, 7.432, 23.155], [6.341, 2.477, 19.215], [2.672, 9.094, 20.538], [0.13, 0.642, 17.124], [1.773, 7.037, 20.648], [5.601, 5.682, 22.87], [3.072, 2.184, 22.673], [0.68, 0.429, 24.686], [3.072, 5.686, 22.673], [6.395, 10.387, 14.547], [8.37, 3.933, 24.634], [8.064, 5.629, 20.479], [1.825, 5.68, 24.26], [5.929, 3.934, 24.684], [0.35, 9.181, 22.872], [3.86, 9.081, 18.987], [7.075, 5.682, 24.26], [1.825, 2.18, 24.26], [5.557, 7.763, 17.067], [7.074, 2.181, 24.261], [0.68, 3.93, 24.688], [3.12, 3.932, 24.628], [7.008, 7.349, 20.375], [4.246, 7.44, 20.984], [8.322, 2.183, 22.676], [5.352, 7.666, 19.108], [3.781, 1.762, 18.681], [3.122, 7.433, 24.631], [9.738, 7.43, 23.16], [4.489, 3.933, 23.156], [4.16, 0.487, 20.992], [10.24, 6.071, 19.112], [7.513, 5.091, 18.598], [3.308, 5.514, 20.588], [0.35, 5.68, 22.874], [9.51, 4.042, 20.973], [9.215, 2.221, 19.142], [6.395, 9.382, 19.164], [0.349, 2.181, 22.875], [5.436, 0.644, 19.378], [5.792, 0.633, 17.276], [1.68, 0.367, 20.534], [0.682, 7.43, 24.685], [1.826, 9.179, 24.259], [9.738, 3.93, 23.161], [0.039, 3.86, 17.159], [8.371, 7.433, 24.635], [8.371, 0.431, 24.633], [6.922, 0.601, 20.838], [7.974, 9.33, 20.511], [4.489, 0.434, 23.157], [5.433, 9.558, 16.183], [5.6, 9.183, 22.869], [9.477, 0.345, 21.058], [8.322, 5.684, 22.675], [4.125, 3.758, 21.071], [8.782, 7.335, 16.642], [8.76, 4.237, 12.977], [6.943, 4.149, 21.033], [9.572, 7.558, 21.007], [0.952, 2.25, 17.045], [5.18, 3.57, 16.897], [8.065, 2.147, 16.355], [5.899, 4.17, 18.496], [0.849, 8.786, 19.348], [3.244, 5.603, 16.105], [10.114, 10.343, 7.188], [4.649, 5.609, 19.012], [2.384, 2.543, 16.027], [1.383, 0.099, 14.201]]}, "structure_after_r2SCAN": {"cell_angstrom": [10.5, 10.5, 30.0], "elements": "Si Si O O Si O Si O O O O O Si O O O Si O O O O Si O O Si O O O O O Si O O O O O O Si O O Si O O O Si O O O O O O Si O Si O O O Si O Si Si O Si Si Si Si Si O Si O Si O O O O Hf O Hf O O Hf O O Hf Hf Hf O Hf Hf O Hf O O O O O O O O Hf Hf O O O Hf Hf O Hf O O O O O Hf O O Hf Hf O O O Hf O O O O O Hf O O O Hf Hf O O O O Hf Hf Hf O O O O Cs Cs O O Ga O Cs Ga O Cs Cs O O Cs", "tags": "11101100101010010100111100111001100011101110011100100000011110100000011022212222111112112111122221212221221222112112221111211121112221221121212111111111111111", "positions_angstrom": [[0.08, 7.627, 19.531], [2.785, 4.265, 10.542], [1.554, 9.236, 10.222], [8.092, 8.083, 7.779], [0.34, 3.101, 9.159], [9.844, 7.991, 9.614], [3.524, 4.917, 7.805], [3.116, 3.634, 6.86], [3.192, 0.739, 10.583], [4.098, 6.416, 5.313], [5.49, 1.302, 11.923], [0.769, 2.7, 5.884], [5.19, 8.77, 11.885], [2.774, 8.664, 6.283], [2.64, 6.227, 7.446], [7.802, 1.553, 9.56], [5.498, 5.743, 5.945], [1.236, 4.286, 9.958], [1.29, 6.825, 5.357], [4.812, 10.078, 5.877], [5.602, 6.727, 9.734], [4.897, 6.087, 11.132], [3.333, 5.619, 11.276], [4.276, 8.868, 10.494], [6.309, 0.128, 6.071], [5.06, 5.32, 7.452], [8.722, 9.856, 18.413], [5.018, 7.186, 12.302], [3.692, 4.346, 9.233], [6.863, 2.955, 7.514], [2.055, 2.389, 6.84], [5.218, 1.989, 9.396], [6.809, 8.986, 11.734], [10.346, 6.828, 7.698], [1.585, 2.335, 8.398], [8.13, 5.674, 8.792], [3.449, 10.408, 15.641], [5.223, 0.646, 13.472], [4.615, 1.918, 14.212], [6.619, 6.899, 5.889], [8.927, 1.358, 10.755], [10.041, 2.535, 10.379], [9.646, 8.755, 11.968], [3.594, 10.123, 8.312], [2.75, 7.057, 6.052], [8.032, 6.856, 10.982], [6.174, 4.95, 11.11], [9.803, 0.067, 10.121], [6.418, 1.572, 5.312], [9.166, 7.465, 5.457], [8.574, 1.43, 12.25], [3.431, 10.082, 6.706], [10.021, 4.987, 5.947], [7.791, 7.989, 6.172], [2.642, 0.963, 6.342], [6.151, 4.342, 5.338], [6.517, 0.387, 7.656], [8.116, 8.034, 12.213], [8.065, 7.342, 13.593], [3.101, 9.799, 9.9], [4.421, 1.782, 10.831], [9.66, 3.036, 7.867], [7.034, 5.977, 10.085], [9.029, 7.041, 8.618], [10.364, 6.546, 6.087], [6.956, 3.012, 5.881], [6.589, 1.735, 8.542], [8.534, 3.008, 5.485], [9.867, 3.431, 6.292], [3.46, 3.036, 11.316], [10.398, 9.144, 10.579], [7.341, 9.453, 5.619], [5.63, 7.698, 24.271], [8.022, 9.447, 22.264], [2.822, 0.697, 24.219], [3.978, 2.189, 16.181], [5.301, 2.448, 22.46], [9.439, 0.694, 22.749], [5.629, 0.698, 24.272], [2.772, 9.449, 22.262], [-0.264, 4.21, 18.699], [0.938, 2.489, 18.589], [1.586, 4.587, 19.514], [2.51, 2.445, 19.987], [10.234, 0.63, 18.821], [6.773, 9.447, 23.849], [4.415, 9.769, 12.886], [7.609, 2.625, 20.22], [4.188, 7.698, 22.745], [6.066, 2.708, 18.84], [2.418, 9.4, 20.138], [-0.005, 0.873, 16.736], [1.51, 7.335, 20.262], [5.301, 5.947, 22.459], [2.772, 2.449, 22.262], [0.38, 0.694, 24.275], [2.772, 5.951, 22.262], [6.232, 10.348, 14.466], [8.07, 4.199, 24.223], [7.772, 5.855, 20.124], [1.525, 5.945, 23.85], [5.629, 4.199, 24.273], [0.05, 9.446, 22.462], [3.667, 9.432, 18.595], [6.774, 5.947, 23.85], [1.525, 2.445, 23.85], [5.138, 7.817, 16.751], [6.774, 2.447, 23.85], [0.38, 4.196, 24.278], [2.82, 4.197, 24.218], [6.751, 7.622, 19.979], [3.957, 7.727, 20.566], [8.022, 2.449, 22.265], [5.087, 7.887, 18.788], [3.51, 2.044, 18.293], [2.822, 7.698, 24.221], [9.437, 7.695, 22.75], [4.188, 4.199, 22.745], [3.855, 0.747, 20.594], [10.05, 6.368, 18.646], [7.311, 5.312, 18.219], [3.007, 5.781, 20.197], [0.05, 5.946, 22.463], [9.236, 4.316, 20.534], [8.952, 2.472, 18.719], [6.171, 9.605, 18.58], [0.049, 2.446, 22.465], [5.147, 0.861, 19.004], [5.485, 0.956, 16.942], [1.4, 0.652, 20.138], [0.381, 7.695, 24.274], [1.526, 9.444, 23.849], [9.437, 4.195, 22.75], [-0.22, 4.09, 16.694], [8.071, 7.698, 24.224], [8.071, 0.696, 24.222], [6.636, 0.796, 20.404], [7.73, 9.578, 20.066], [4.189, 0.699, 22.747], [5.117, 9.71, 16.109], [5.3, 9.448, 22.459], [9.182, 0.622, 20.633], [8.022, 5.95, 22.265], [3.808, 4.018, 20.664], [8.378, 7.592, 16.452], [8.099, 4.428, 13.485], [6.655, 4.377, 20.628], [9.312, 7.835, 20.562], [0.754, 2.515, 16.653], [4.94, 3.885, 16.524], [7.905, 1.961, 16.074], [5.675, 4.417, 18.15], [0.618, 9.068, 18.92], [2.793, 5.875, 16.023], [10.107, 10.348, 7.262], [4.432, 5.842, 18.689], [2.177, 2.775, 15.607], [1.095, 0.154, 14.1]]}, "run_times": ["melt and quench of 2 cells with the learned potential PET-MAD, 64 runs (158 atoms): 3,193 to 6,081 s each on 4 vCPUs (AMD EPYC).", "r²SCAN relaxation, 125 runs (158 atoms): 126 to 1,366 s each on 16 vCPUs (AMD EPYC, Intel Xeon).", "HSE06 single point, 4 runs (158 atoms): 643 to 978 s each on 16 vCPUs (AMD EPYC, Intel Xeon)."]}